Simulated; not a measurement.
{"formula": "Co3InSn5", "space_group": "C2/m", "property": "Bader charges", "method": {"name": "r²SCAN, with Bader's analysis of the density", "program": "our DFT code", "known_error": "In our tests on over 100 crystals, our DFT code's and VASP's mean charges of an element differed by 0.01 e in the median, and by about 0.3 e at most, in perchlorates, where our DFT code's match a calculation with all the electrons."}, "notes": ["Sites are numbered by element in the order of the structure's list, and are given only where an element's atoms differ by 0.05 e or more.", "A Bader charge is not an oxidation state: in a salt it's usually smaller, and in an alloy it also counts how the atoms share the space.", "Our own script averages the atoms' charges, and gives any maximum of the density on a bond between two like atoms of a non-metal or metalloid to those atoms.", "Electrons between the atoms, as in an electride, count as an atom's unless the density has a maximum there.", "The values leave out spin–orbit coupling.", "The remaining notes are on the crystal's structure and ground state.", "r²SCAN puts the magnetic metals Cr, Fe and Co too low in energy beside many of their compounds, so one that has been made can seem unstable, most of all where that element is among its competing phases. r²SCAN puts grey tin, the reference for Sn, about 0.1 eV per atom too far below white tin, the metal (against the real difference in Mehl et al., arXiv:2010.07168). So a metal's formation energy can be about 0.1 eV too high for each Sn atom, as our fit to measured intermetallics also finds, with a wide scatter. That changes its energy above the hull only where elemental Sn is a competing phase.", "r²SCAN can give a metal moments that are too large, or that the real one lacks, and can choose the wrong order."], "structure": {"cell": {"a": 11.085, "b": 8.77, "c": 9.471, "beta": 122.51}, "sites": [["Co", "2a", 0, 0, 0], ["Co", "2c", 0, 0, 0.5], ["Co", "4i", 0.333, 0, 0.8337], ["Co", "4i", 0.3394, 0, 0.334], ["In", "4i", 0.0966, 0, 0.3132], ["Sn", "4g", 0, 0.2822, 0], ["Sn", "4i", 0.2372, 0, 0.022], ["Sn", "4i", 0.4234, 0, 0.6414], ["Sn", "8j", 0.1627, 0.2164, 0.6645]], "relaxed_in": "r²SCAN", "starting_structure": "a calculated one from the Alexandria database"}, "values": {"mean_charges_e": {"Co": -0.51, "In": 0.33, "Sn": 0.24}, "charges_of_unlike_sites_e": {"Co1": -0.5, "Co2": -0.57, "Co3": -0.49, "Co4": -0.51}, "mean_basin_volumes_Å3": {"Co": 15.2, "In": 23.1, "Sn": 25.1}}, "ground_state": {"method": "r²SCAN", "program": "our DFT code", "energy_above_hull_meV_per_atom": 80, "magnetic_order": "ferromagnetic"}, "run_times": {"this_property": ["Our DFT code, r²SCAN single point with Bader charges (18 atoms, 240 k-points, spin-polarised): 3.0 min on 16 vCPUs (Intel Xeon)."]}}